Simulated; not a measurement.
{"formula": "Sr2Au4AlGe3", "space_group": "P-4m2", "property": "orbital make-up of the electronic states", "method": {"name": "r²SCAN, with Löwdin's projections of the states", "program": "our DFT code", "known_error": "In our tests on 61 crystals, our DFT code and VASP agreed within 0.05 eV on a centre and 1 point on a share nine times in ten, but another choice of orbitals often changes a share by 10 to 60% of itself, and typically moves a centre by 0.1 eV, or by 0.3 for an early metal's d and 0.7 for a metal's p."}, "notes": ["Our DFT code projects the states on free atoms' orbitals, made orthogonal by Löwdin's method, and our own script averages over energy, so counts and shares are approximate.", "A shell's centre is the mean energy of the middle 80% of its filled states, over all its element's atoms, and its marks are the means around their 10% and 90% points. Its count includes its share of the bonds, so a formally empty shell has one too.", "Energies are from the Fermi level, and states are counted down to −12 eV, or −17 for Al 3p, Ge 4s and Ge 4p. A shell may have gaps between its marks, so its centre is a mean and needn't be a level. Weight in a distant band can pull a mark far out, and the centre too.", "Densities of states are of both spins, and are converged to about 5%, except beside narrow peaks and in dips. Those at the Fermi level are averaged over about 0.1 eV, so beside a steep edge they take in its tail.", "The rest of the states lies in shells that aren't named, such as most elements' outer s, or in no orbital, as between the atoms. Most metals' empty p shells aren't projected on, so their neighbours' counts and shares take in part of that weight.", "The empty d shell of Sr is projected on for the shares, and not for the counts.", "The d shell of Sr is wide enough to take in part of the neighbours' states, so its weight at the Fermi level can be too high.", "These states are calculated without spin–orbit coupling, which would split Au 5d."], "values": {"filled_shells": {"Au 5d": {"electrons_per_atom": 9.6, "centre_eV": -5.21, "lower_mark_eV": -6.3, "upper_mark_eV": -3.5}, "Al 3p": {"electrons_per_atom": 2.4, "centre_eV": -3.31, "lower_mark_eV": -8.4, "upper_mark_eV": -0.4}, "Ge 4s": {"electrons_per_atom": 1.6, "centre_eV": -8.64, "lower_mark_eV": -10.5, "upper_mark_eV": -2.4}, "Ge 4p": {"electrons_per_atom": 3.3, "centre_eV": -3.22, "lower_mark_eV": -6.5, "upper_mark_eV": -0.5}}, "states_at_the_fermi_level_per_eV_per_atom": 0.36, "mean_states_per_eV_per_atom_in_ranges_from_the_fermi_level": {"−1.5 to 0 eV": 0.44, "−0.3 to 0 eV": 0.39, "0 to 0.3 eV": 0.34, "0 to 1.5 eV": 0.31}, "shares_at_the_fermi_level_percent": {"Ge 4p": 39, "Sr 4d": 20, "Au 5d": 13, "Al 3p": 11, "Ge 4s": 4, "the rest": 13}, "states_at_the_fermi_level_per_eV_per_atom_of_its_element": {"Sr 4d": 0.37, "Au 5d": 0.12, "Al 3p": 0.39, "Ge 4s": 0.054, "Ge 4p": 0.47}}, "structure": {"cell": {"a": 4.447, "c": 10.769}, "sites": [["Sr", "2g", 0, 0.5, 0.2429], ["Au", "1a", 0, 0, 0], ["Au", "1b", 0.5, 0.5, 0], ["Au", "2g", 0, 0.5, 0.6286], ["Al", "1c", 0.5, 0.5, 0.5], ["Ge", "1d", 0, 0, 0.5], ["Ge", "2g", 0, 0.5, 0.8674]], "relaxed_in": "r²SCAN", "starting_structure": "a calculated one from the Alexandria database"}, "ground_state": {"method": "r²SCAN", "program": "our DFT code", "energy_above_hull_meV_per_atom": 16, "magnetic_order": "none"}, "notes_on_the_results": {"notes": ["Within 1.5 eV of the Fermi level the density of states, per eV and atom and averaged over about 0.1 eV, is highest (0.47) at −0.95 eV. It stays above half of that from −2.88 to +1.48 eV, which reaches beyond those 1.5 eV. Within 1.5 eV of the Fermi level it is lowest (0.22) at the upper end of that range."]}, "run_times": {"this_property": ["Our DFT code, r²SCAN single point with density of states, 2 runs (10 atoms, 256 k-points, 1,350-point k-mesh for the density of states): 29 to 33 s each on 16 vCPUs (AMD EPYC).", "Of these, the runs added for the analysis of the shells (methods run: r²SCAN) used 7.7 vCPU-minutes.", "Of these, the runs added for the analysis of the Fermi level (methods run: r²SCAN) used 8.8 vCPU-minutes.", "A calculation may also rest on runs that weren't added for it."]}}